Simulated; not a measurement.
{"formula": "SnTe", "space_group": "Fm-3m", "property": "an insulator's onset of absorption, refractive index and limiting solar efficiency", "method": {"name": "an absorption spectrum, starting from the crystal as relaxed in r²SCAN", "program": "dft", "settings": {"gap": "own", "wavelength": 589, "thickness": 500}, "run_in": "r²SCAN", "in_general": "Direct transitions are summed as independent particles, usually on r²SCAN's bands, and all are moved by one shift, to the chosen method's least direct gap. Excitons, local fields, phonons and spin–orbit coupling are left out. Abbe numbers are typically a quarter too high, and absorption near the edge is often only half the measured. The DFT code gives the shifted dielectric function and the gap's transitions, from few k-points, since it interpolates by k·p theory. Our own scripts work out the absorption, indices, Kane energy and a film's limiting efficiency under NREL's ASTM G173 spectrum."}, "notes": ["If p, d or f levels of Te form a band edge, spin–orbit coupling mixes them, which can brighten a weak or forbidden transition, though not one that parity forbids."], "structure": {"cell": {"a": 6.37}, "sites": [["Sn", "4a", 0, 0, 0], ["Te", "4b", 0.5, 0.5, 0.5]], "relaxed_in": "r²SCAN", "starting_structure": "a measured one from the Crystallography Open Database"}, "values": {"photon_energy_at_which_absorption_reaches_1_per_μm_in_eV": null, "height_of_the_onset_of_absorption_above_the_band_gap_in_eV": null, "Kane_energy_of_the_transition_across_the_least_direct_gap_in_eV": null, "spread_of_the_onset_of_absorption_between_polarisations_in_eV": null, "absorption_coefficient_at_589_nm_in_per_μm": null, "limiting_solar_efficiency_of_a_film_500_nm_thick_in_%": null, "refractive_index_at_589_nm": null, "refractive_index_at_589_nm_if_that_lies_below_the_direct_gap": null, "long-wave_refractive_index_by_independent_particles": null, "electronic_permittivity_by_independent_particles": null, "birefringence_at_589_nm": null, "birefringence_at_589_nm_if_that_lies_below_the_direct_gap": null, "long-wave_birefringence_by_independent_particles": null, "Abbe_number": null}, "notes_on_the_results": {"notes": ["Optical spectrum by independent particles, in the DFT code with r²SCAN, without excitons, local fields, phonons or spin–orbit coupling. The least direct gap is the same as in r²SCAN, 0.13 eV. That is also its band gap.", "The transition across r²SCAN's least direct gap, at L, is weak: its Kane energy 2|p|²/m is 0.69 eV, as a mean over polarisations. The first one at that point whose mean Kane energy is 1 eV or more lies 0.19 eV higher.", "Averaged over polarisations, absorption reaches 1 per μm (10⁴ cm⁻¹) at 0.33 eV, which is 0.20 eV above the band gap of 0.13 eV, and 10 per μm at 0.74 eV. At 589 nm (2.10 eV) it is 123 per μm.", "Up to 7 eV, the mean ε₂ has a peak of 81 at 1.7 eV.", "With the ions held, the mean permittivity is 51.53 in the static limit, for a long-wave index of 7.18. At 589 nm the refractive index is 2.46. That photon's energy lies above the direct gap, so the index there is the real part of a complex one, and can change fast with the wavelength. The index doesn't rise from 656 nm to 486, where it is 4.46 and 2.89, so it has no Abbe number.", "Sunlight (AM1.5G) offers 69.0 mA/cm² above the band gap of 0.13 eV, of which a film 500 nm thick on a mirror, with no reflection at its front, absorbs 68.3. With only the radiative loss of a perfect absorber with that gap, the film's efficiency would be 0.4%.", "The unshifted direct gap is under 0.15 eV. The dipoles grow as one over that gap, and a shift doesn't shrink them, so the absorption near the edge can be far too high. These values therefore don't count as results."]}, "run_times": {"this_calculation": ["r²SCAN single point with independent-particle optics, 2 runs (2 atoms, 8×8×8 k-mesh): 3 s (1 k-point for the optics, 4 empty bands) and 13 s (13 empty bands) on 4 vCPUs (Intel Xeon)."]}}